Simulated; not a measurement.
{"formula": "RhPSe", "space_group": "P2_13", "property": "point defect", "of": {"defect": "I on Se's site"}, "method": {"name": "r²SCAN supercell at one k-point, searched from several starting structures in PBEsol, corrected for its size, and set against HSE06's band edges", "program": "VASP 6.6.1, with our DFT code for the band edges and the permittivity, and pydefect 0.10.1 for the correction", "known_error": "Twenty donors' levels were 0.15 eV from measured ones on average, but the seven deeper than 0.1 eV were 0.4 off and the worst 1.4; formation energies were 0.5 eV off for Schottky and Frenkel pairs, nearly all in halides, and a like calculation of neutral oxygen vacancies was 0.8 eV off."}, "notes": ["Charges from +1 to −1 were calculated, in a supercell of 48 atoms whose images lie 10.1 Å apart. There, at one mean-value k-point, away from Γ, VASP relaxed ten defect structures with PBEsol, and then, with r²SCAN, the best at each charge that the defect held. A relaxation stops, often at its first step in the second functional, once it is predicted to gain under 4 meV more in the first or 8 meV in the second, and that gain is counted. One that runs out of steps may have up to 50 meV left. The size correction (after Kumagai and Oba) uses a static permittivity of 20.", "I₂ is taken as no richer than at 1000 K and 1 bar, and all else is at 0 K.", "Only the nearest neighbours are listed, so longer bonds may be left out.", "The remaining notes are on the crystal's structure and ground state.", "A real form can lie above another if it is made at high pressure or temperature. DFT can also misrank two forms, as r²SCAN puts rutile above anatase, and hcp Co above bcc.", "The gap in r²SCAN is typically 20 to 30% too narrow, by our tests."], "caution": "Some of these results are doubtful; see the notes after them.", "values": {"host_band_gap_eV": 1.85, "stable_charges": [1, 0], "further_charges_may_be_stable": true, "transition_levels": [{"charges": "+1/0", "above_valence_band_eV": 1.83, "below_conduction_band_eV": 0.02, "kind": "shallow donor"}], "formation_energy_with_fermi_level_at_valence_band_top_eV": {"+1": 1.56, "0": 3.39}, "formation_energy_with_fermi_level_in_mid_gap_eV": 2.48, "growth_for_these_energies": {"favours_the_defect": "most", "chemical_potentials_from_elements_at_0_K_eV": {"I": -1.06, "Se": -0.63}, "in_equilibrium_with": ["I₂ gas at 1000 K and 1 bar", "solid RhP₂ from the Materials Project", "solid Rh₂P from the Materials Project"]}}, "structure": {"cell": {"a": 5.826}, "sites": [["Rh", "4a", 0.0138, 0.0138, 0.0138], ["P", "4a", 0.6135, 0.6135, 0.6135], ["Se", "4a", 0.3847, 0.3847, 0.3847]], "relaxed_in": "r²SCAN", "starting_structure": "a calculated one from the Materials Project"}, "ground_state": {"method": "r²SCAN", "program": "our DFT code", "energy_above_hull_meV_per_atom": 20, "magnetic_order": "none"}, "notes_on_the_results": {"notes": ["Aligned by the mean electrostatic potential, HSE06's valence-band top lies 0.29 eV below r²SCAN's, and its conduction-band bottom 0.18 eV above r²SCAN's, whose gap is 1.38 eV with the supercell's settings. Unless it is said below, a deep level stays put while those edges move, so its depth changes by that edge's shift.", "The level (+1/0) is shallow: no deeper state of its electron was found by a search that began in PBEsol, and a hydrogen-like model with a calculated band mass of 0.48 free-electron masses binds it by roughly 0.016 eV.", "At a charge of +1, it has 1 P at 2.50 Å and 3 Rh at 2.57 Å, where Se had 1 P at 2.31 Å and 3 Rh at 2.51 Å.", "This method can miss carriers that trap themselves on low-spin Co in its oxides, so it may miss one on Rh here, and a shallow level may in truth be deep. At a charge of −1 the extra electrons spread widely from each of the search's usual starting structures that settled in PBEsol, whose conduction band lies too low. So four distorted starting structures were relaxed again at a k-point where that band lies 0.13 eV higher. None gave a settled structure with those electrons localised in the gap. A DX centre isn't ruled out.", "These further numbers aren't settled. A state at a charge of −1 isn't counted, since a carrier is too loosely held for this method to be trusted on its energy. If it is counted, then by r²SCAN's own states, at +1 and −1, (+1/−1) lies 0.03 eV below the conduction-band bottom. A carrier in a wide orbital is counted from its band edge there, and moves with it from r²SCAN to HSE06. The energy of so spread an electron depends on the cell. At its one k-point, the perfect crystal's lowest empty level lies 0.02 eV above the conduction-band bottom.", "The remaining notes are on the crystal's structure and ground state.", "The crystal lies 20 meV per atom above another structure of this formula, one from Alexandria in space group Pca2_1."]}, "run_times": {"this_property": ["Our DFT code, r²SCAN single point (12 atoms, 54 k-points): 7 s on 4 vCPUs (AMD EPYC).", "Our DFT code, HSE06 single point with band energies (12 atoms, 5×5×5 k-mesh, bands at 3 k-points): 1.7 min on 16 vCPUs (AMD EPYC).", "Our DFT code, r²SCAN single point with band energies (12 atoms, 5×5×5 k-mesh, bands at 4 k-points): 11 s on 4 vCPUs (AMD EPYC).", "Our DFT code, r²SCAN DFPT Γ-point phonons, permittivity and Born charges with their ground state (12 atoms, 5×5×5 k-mesh, further k-points of its own for the field's response): 39 s on 16 vCPUs (AMD EPYC).", "pydefect, finite-size charge corrections, 10 runs: 2 to 3 s each on 4 vCPUs, summing to 26 s.", "Its runs, timed or not, include those on the perfect crystal, and any on an element, but not those behind its hull of competing phases."]}}